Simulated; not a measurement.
{"formula": "LaZnBiO", "space_group": "P4/nmm", "property": "electronic permittivity and Born charges", "method": {"name": "HSE06 perturbation theory, with the ions held, on the structure from r²SCAN", "program": "dft", "known_error": "In our tests of HSE06 on 19 crystals without moments, the electronic permittivity was typically 2% from the measured one, and at worst 35% too low."}, "notes": ["The indices and the reflectance, at normal incidence, hold well below the gap and above the vibrations, and the polarisability is by Clausius and Mossotti's relation. A single permittivity is a mean over directions, and the single index and the reflectance follow from the mean electronic permittivity. The principal indices are listed lowest first, and the birefringence is their spread.", "Tensors have x along a and y in the plane of a and b, and a Born tensor is that of the atom at its site's listed position, with a row for each direction of the field.", "The structure's stability wasn't tested in HSE06.", "The remaining notes are on the crystal's structure and ground state.", "Without spin–orbit coupling, the gap in r²SCAN of a compound of Pb, Bi or Po can be far wider than the real one, as it is in PbTe and Bi₂Te₃.", "With spin–orbit coupling a gap in r²SCAN is usually too narrow, so it needn't be nearer the real one than the gap without."], "caution": "Some of these results are doubtful; see the notes after them.", "structure": {"origin_choice": 2, "cell": {"a": 4.274, "c": 9.781}, "sites": [["La", "2c", 0.25, 0.25, 0.3839], ["Zn", "2a", 0.75, 0.25, 0], ["Bi", "2c", 0.25, 0.25, 0.8168], ["O", "2b", 0.75, 0.25, 0.5]], "relaxed_in": "r²SCAN", "starting_structure": "a calculated one from the Alexandria database"}, "values": {"electronic_permittivity": 11.4, "refractive_index": 3.37, "principal_refractive_indices": [2.931, 3.569, 3.569], "birefringence": 0.637, "reflectance_below_the_gap": 0.294, "electronic_polarisability_Å3_per_formula_unit": 16.5, "electronic_permittivity_tensor": [[12.7, 0, 0], [0, 12.7, 0], [0, 0, 8.59]], "born_charges_e": [{"site": "La", "mean": 5.16, "tensor": [[4.8, 0, 0], [0, 4.8, 0], [0, 0, 5.88]]}, {"site": "Zn", "mean": 1.74, "tensor": [[2.14, 0, 0], [0, 2.14, 0], [0, 0, 0.95]]}, {"site": "Bi", "mean": -3.02, "tensor": [[-3.46, 0, 0], [0, -3.46, 0], [0, 0, -2.13]]}, {"site": "O", "mean": -3.89, "tensor": [[-3.48, 0, 0], [0, -3.48, 0], [0, 0, -4.7]]}]}, "ground_state": {"method": "r²SCAN", "program": "dft", "energy_above_hull_meV_per_atom": 7, "magnetic_order": "none"}, "notes_on_the_results": {"notes": ["Where the gap without exact exchange is narrow or closed, as it is here, HSE06's electronic permittivity can be far off.", "Spin–orbit coupling closes the gap in r²SCAN, so these values, which leave it out, may be far off."]}, "run_times": {"this_property": ["HSE06 single point (8 atoms, 75 k-points): 18 s on 16 vCPUs (Intel Xeon).", "HSE06 DFPT permittivity and Born charges with their ground state (8 atoms, 75 k-points, 2,048-point k-mesh for the field's response in a reduced basis, 4,000-point k-mesh for the sum of the electric susceptibility, 18-point k-mesh for the exact exchange in that response): 15 min on 32 vCPUs (Intel Xeon).", "Together these used 8.2 vCPU-hours."]}}